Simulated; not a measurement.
{"material": "amorphous Al₀.₇Ta₀.₃O₁.₈ on SiGe₃", "family": "amorphous insulators on silicon, germanium and other cubic channels", "design": {"channel": "SiGe3", "host": "Al", "guest": "Ta", "share": 0.3, "nitrogen": 0}, "what": "one cell of amorphous Al₀.₇Ta₀.₃O₁.₈", "formula": "Al28Ta12O72", "method": "Quenched from the melt with the learned potential PET-MAD, which also gave the vibrations, and relaxed with its cell in r²SCAN (our DFT code). The gap with vibrations is from one snapshot, so its difference from the gap at rest is noisy. A gap is at Γ. It passes over one filled level for every 20 anions, and up to as many empty ones that are spread over fewer than ten atoms. The number of empty levels that are passed over is 1 in r²SCAN, 1 in HSE06, and in dielectric-dependent PBE0 1 at rest and 2 in the snapshot. So those four gaps may not all end on the same level. With 1 empty level passed over in each, and the same filled ones, the gaps would be 4.44, 5.59, 7.15 and 6.58 eV. Our DFT code is version 0.2.0, and VASP is version 6.6.1, in our patched build r10. PET-MAD gives forces in two ways, as the gradient of its energy and by a quicker direct prediction, which needn't agree with it. This cell was quenched with the gradient, and the glasses in the method's own check against measurements with the direct forces. The optical permittivity is from r²SCAN in VASP.", "check_against_measurements": {"summary": "This method failed its check, against internal photoemission from one group on 12 channels and photoemission from seven groups on silicon. Between channels, a change in the insulator's conduction edge over the channel's valence edge was 0.68 eV off (root mean square), where 0.5 was allowed and predicting no change gives 0.70. A change of insulator was 0.69 eV off for electrons, against 0.64, and 0.87 for holes, against 0.92. Without silica, both were about twice as far off as predicting no change. Against internal photoemission, the conduction edges of insulators other than silica lay 0.5 eV too low on silicon, on average, and 0.5 eV too high on germanium. Barriers for holes were 0.7 eV too high on average, and Al₂O₃'s and HfO₂'s on silicon 0.9 to 2.3 eV too high. Nine of the alloy channels weren't compared, SiGe among them. The channel's gap, which the barrier for electrons subtracts, is unchecked, as are the density, the permittivity and the bonds.", "properties": {}}, "caveats": ["By our own rule, a cell is partly crystallised if its cations' strongest Bragg peak is over half a perfect crystal's. Glassy ones have 0.15 to 0.4 of it, and some lie between.", "The hybrid's gaps of these glasses can miss those of real films by about 2 eV either way. Silica's is 9.9 eV against a measured 8.9 (Afanas'ev and Stesmans, 2000)."], "quench_ps": 13.8, "partly_crystallised": false, "density_g_cm3": 4.517, "optical_permittivity_zz": 3.037, "gap_ev": {"r2scan": 4.438, "hse06": 5.591, "dielectric_dependent_pbe0": 7.149, "dielectric_dependent_pbe0_with_vibrations": 6.743}, "cations": {"Al": {"anions_around": 4.321, "median_bond_angstrom": 1.783}, "Ta": {"anions_around": 5.583, "median_bond_angstrom": 1.976}}, "largest_force_left_ev_angstrom": 0.028, "structure_from_learned_potential": {"lattice_angstrom": [[11.461, 0.0, 0.0], [0.0, 11.461, 0.0], [0.0, 0.0, 11.461]], "sites_fractional": [["Ta", 0.985, 0.4207, 0.0914], ["Al", 0.8958, 0.7011, 0.7655], ["O", 0.8244, 0.178, 0.9928], ["Al", 0.5505, 0.7721, 0.0865], ["O", 0.4853, 0.5141, 0.8396], ["O", 0.0782, 0.1651, 0.5439], ["Ta", 0.0094, 0.0695, 0.4114], ["Ta", 0.8281, 0.1619, 0.166], ["Ta", 0.0016, 0.222, 0.6853], ["O", 0.0783, 0.8306, 0.1163], ["Al", 0.9945, 0.7878, 0.2572], ["O", 0.6721, 0.82, 0.006], ["O", 0.3575, 0.7689, 0.7973], ["O", 0.3506, 0.8089, 0.3345], ["O", 0.3452, 0.9483, 0.9252], ["O", 0.5597, 0.6303, 0.1428], ["O", 0.1014, 0.3211, 0.0544], ["O", 0.4733, 0.0675, 0.7627], ["O", 0.3064, 0.5514, 0.199], ["Ta", 0.3308, 0.3308, 0.5131], ["O", 0.7358, 0.0044, 0.1632], ["O", 0.2161, 0.7356, 0.5269], ["O", 0.0539, 0.6533, 0.7254], ["Ta", 0.1081, 0.9982, 0.1584], ["O", 0.8649, 0.7833, 0.1815], ["Al", 0.1569, 0.5755, 0.2011], ["O", 0.9246, 0.7227, 0.9127], ["O", 0.4745, 0.7199, 0.5414], ["O", 0.0631, 0.5464, 0.4979], ["O", 0.1802, 0.8687, 0.7338], ["O", 0.9525, 0.0562, 0.1405], ["Al", 0.1016, 0.6871, 0.448], ["Ta", 0.8065, 0.279, 0.4702], ["Al", 0.3773, 0.1862, 0.7248], ["O", 0.4918, 0.38, 0.1474], ["O", 0.1118, 0.6861, 0.2936], ["Al", 0.3536, 0.0645, 0.0261], ["Al", 0.5625, 0.2593, 0.0873], ["O", 0.7337, 0.7452, 0.7698], ["Al", 0.606, 0.0157, 0.7038], ["Al", 0.1973, 0.7117, 0.7569], ["Ta", 0.4654, 0.523, 0.2175], ["O", 0.3588, 0.923, 0.5738], ["O", 0.6604, 0.2467, 0.3993], ["O", 0.278, 0.3145, 0.6796], ["O", 0.8766, 0.3269, 0.1708], ["Al", 0.0471, 0.7242, 0.9992], ["O", 0.0308, 0.9497, 0.5366], ["O", 0.412, 0.4627, 0.5757], ["Al", 0.7411, 0.86, 0.8703], ["Al", 0.0624, 0.4254, 0.3999], ["O", 0.7289, 0.0043, 0.7956], ["O", 0.1808, 0.7279, 0.9218], ["O", 0.8636, 0.2176, 0.7922], ["Al", 0.3153, 0.7978, 0.9443], ["Al", 0.5726, 0.3887, 0.8483], ["O", 0.0601, 0.5839, 0.0765], ["Al", 0.1579, 0.0874, 0.8591], ["Al", 0.6149, 0.7484, 0.6461], ["O", 0.0104, 0.046, 0.7782], ["Al", 0.3501, 0.7963, 0.4843], ["O", 0.4325, 0.2929, 0.391], ["O", 0.9228, 0.8356, 0.6805], ["O", 0.7141, 0.414, 0.796], ["O", 0.1233, 0.0316, 0.9972], ["O", 0.3998, 0.1789, 0.5659], ["O", 0.105, 0.2336, 0.8269], ["O", 0.072, 0.4572, 0.2514], ["O", 0.1177, 0.1151, 0.2928], ["O", 0.2647, 0.5785, 0.7151], ["Al", 0.011, 0.5322, 0.6429], ["Al", 0.8559, 0.0734, 0.8707], ["O", 0.8693, 0.1732, 0.5753], ["O", 0.738, 0.3882, 0.5645], ["O", 0.7176, 0.8052, 0.5424], ["O", 0.5277, 0.8975, 0.1744], ["O", 0.2893, 0.9895, 0.1534], ["Al", 0.1935, 0.2996, 0.9365], ["O", 0.6371, 0.3117, 0.9649], ["Al", 0.735, 0.4962, 0.669], ["Al", 0.5854, 0.0423, 0.1878], ["O", 0.6631, 0.1969, 0.1832], ["Al", 0.3775, 0.8695, 0.2045], ["O", 0.2614, 0.0755, 0.7437], ["Al", 0.0501, 0.9265, 0.6856], ["O", 0.5451, 0.873, 0.7133], ["O", 0.9235, 0.3746, 0.4172], ["O", 0.3907, 0.7696, 0.0728], ["O", 0.8934, 0.4184, 0.9581], ["Al", 0.7996, 0.883, 0.0913], ["O", 0.5115, 0.5339, 0.3717], ["O", 0.8647, 0.5751, 0.6727], ["Ta", 0.3642, 0.9282, 0.733], ["O", 0.2631, 0.4259, 0.9013], ["O", 0.8847, 0.1668, 0.3336], ["O", 0.4666, 0.3027, 0.7806], ["O", 0.0468, 0.9239, 0.3105], ["Ta", 0.5324, 0.1588, 0.4488], ["O", 0.0117, 0.38, 0.6646], ["O", 0.8507, 0.9786, 0.4219], ["Al", 0.792, 0.3144, 0.9001], ["O", 0.8525, 0.9383, 0.9539], ["O", 0.1942, 0.3593, 0.436], ["Al", 0.5067, 0.5735, 0.5202], ["O", 0.9524, 0.7442, 0.4236], ["O", 0.4891, 0.1199, 0.0791], ["O", 0.6222, 0.5888, 0.6236], ["Ta", 0.3493, 0.455, 0.7674], ["O", 0.284, 0.1782, 0.9506], ["O", 0.6158, 0.082, 0.5677], ["Ta", 0.8685, 0.8518, 0.5157], ["O", 0.5172, 0.0586, 0.3272]]}, "structure_after_r2scan": {"lattice_angstrom": [[11.292, -0.107, -0.183], [-0.107, 11.708, -0.142], [-0.183, -0.142, 11.348]], "sites_fractional": [["Ta", 0.9909, 0.42, 0.0931], ["Al", 0.8933, 0.706, 0.7635], ["O", 0.8288, 0.1745, 0.9903], ["Al", 0.5553, 0.7715, 0.0892], ["O", 0.4891, 0.5089, 0.8414], ["O", 0.0746, 0.1662, 0.5471], ["Ta", 0.0115, 0.0674, 0.4109], ["Ta", 0.8364, 0.1597, 0.1632], ["Ta", 0.0013, 0.229, 0.6878], ["O", 0.0829, 0.8262, 0.1181], ["Al", 0.9964, 0.7878, 0.2582], ["O", 0.6687, 0.8232, 0.001], ["O", 0.3585, 0.7718, 0.7899], ["O", 0.3494, 0.8086, 0.3353], ["O", 0.3511, 0.9473, 0.9247], ["O", 0.5622, 0.6324, 0.1448], ["O", 0.111, 0.3242, 0.0637], ["O", 0.4713, 0.0697, 0.7572], ["O", 0.31, 0.5514, 0.2004], ["Ta", 0.3237, 0.329, 0.5107], ["O", 0.74, 0.0068, 0.1579], ["O", 0.2178, 0.7318, 0.5387], ["O", 0.0518, 0.6631, 0.7148], ["Ta", 0.1141, 0.9918, 0.1615], ["O", 0.8622, 0.7895, 0.1825], ["Al", 0.1602, 0.5817, 0.2057], ["O", 0.9276, 0.7197, 0.9123], ["O", 0.4723, 0.7168, 0.5422], ["O", 0.0582, 0.5469, 0.5005], ["O", 0.1802, 0.8719, 0.7345], ["O", 0.957, 0.0499, 0.1415], ["Al", 0.0962, 0.6857, 0.4562], ["Ta", 0.801, 0.2832, 0.4681], ["Al", 0.3725, 0.1852, 0.7209], ["O", 0.4984, 0.3789, 0.1449], ["O", 0.1126, 0.6883, 0.3008], ["Al", 0.3533, 0.0612, 0.0291], ["Al", 0.5673, 0.2568, 0.0885], ["O", 0.7321, 0.7498, 0.7666], ["Al", 0.602, 0.0167, 0.6972], ["Al", 0.2008, 0.7142, 0.7445], ["Ta", 0.4707, 0.5214, 0.2145], ["O", 0.3566, 0.9237, 0.571], ["O", 0.653, 0.2404, 0.3968], ["O", 0.2714, 0.3126, 0.6776], ["O", 0.8861, 0.3219, 0.1692], ["Al", 0.0546, 0.7189, 0.9964], ["O", 0.0292, 0.9529, 0.5396], ["O", 0.4059, 0.4622, 0.5751], ["Al", 0.7295, 0.8677, 0.8633], ["Al", 0.055, 0.429, 0.3998], ["O", 0.7285, 0.0083, 0.7891], ["O", 0.1843, 0.7284, 0.9158], ["O", 0.8654, 0.2168, 0.7924], ["Al", 0.3196, 0.7993, 0.94], ["Al", 0.5732, 0.3847, 0.8508], ["O", 0.0662, 0.5843, 0.0754], ["Al", 0.156, 0.0913, 0.8643], ["Al", 0.6137, 0.7494, 0.6443], ["O", 0.0082, 0.048, 0.782], ["Al", 0.3492, 0.7947, 0.4857], ["O", 0.4248, 0.2906, 0.3892], ["O", 0.9194, 0.8386, 0.6794], ["O", 0.7132, 0.4068, 0.794], ["O", 0.1289, 0.0272, 0.9995], ["O", 0.3906, 0.1789, 0.5618], ["O", 0.1068, 0.2351, 0.8336], ["O", 0.0715, 0.4672, 0.2546], ["O", 0.1267, 0.1082, 0.2968], ["O", 0.2584, 0.5732, 0.7236], ["Al", 0.0075, 0.5336, 0.6463], ["Al", 0.8596, 0.0722, 0.8674], ["O", 0.8621, 0.1848, 0.5775], ["O", 0.7299, 0.3911, 0.5602], ["O", 0.7133, 0.8061, 0.5373], ["O", 0.5375, 0.8947, 0.1812], ["O", 0.297, 0.9862, 0.1568], ["Al", 0.201, 0.2987, 0.9465], ["O", 0.6414, 0.3076, 0.9657], ["Al", 0.7293, 0.494, 0.6715], ["Al", 0.5901, 0.0421, 0.1863], ["O", 0.6711, 0.1955, 0.1844], ["Al", 0.3848, 0.8694, 0.2084], ["O", 0.2569, 0.0765, 0.7464], ["Al", 0.0477, 0.9299, 0.6894], ["O", 0.5465, 0.8752, 0.7146], ["O", 0.9131, 0.3811, 0.4114], ["O", 0.3939, 0.7716, 0.0724], ["O", 0.8987, 0.4132, 0.9558], ["Al", 0.8035, 0.8862, 0.0868], ["O", 0.5133, 0.532, 0.3724], ["O", 0.8611, 0.5725, 0.6799], ["Ta", 0.3603, 0.931, 0.7326], ["O", 0.27, 0.4213, 0.9076], ["O", 0.8922, 0.1681, 0.3362], ["O", 0.4625, 0.3007, 0.781], ["O", 0.0514, 0.9217, 0.3129], ["Ta", 0.5217, 0.1565, 0.4442], ["O", 0.0111, 0.3841, 0.6689], ["O", 0.851, 0.9789, 0.4163], ["Al", 0.7937, 0.3095, 0.8988], ["O", 0.851, 0.9385, 0.9482], ["O", 0.1834, 0.3567, 0.4338], ["Al", 0.5017, 0.5717, 0.522], ["O", 0.9502, 0.7459, 0.4249], ["O", 0.4941, 0.1172, 0.0771], ["O", 0.6203, 0.5897, 0.6261], ["Ta", 0.3461, 0.452, 0.7692], ["O", 0.2848, 0.1762, 0.9592], ["O", 0.6077, 0.0791, 0.561], ["Ta", 0.8656, 0.8551, 0.5117], ["O", 0.5059, 0.0599, 0.3174]]}, "run_times": ["r²SCAN and HSE06 on the channel's crystal in our DFT code (8 atoms): 227 s on 16 vCPUs (AMD EPYC).", "melt and quench of the insulator on the channel with PET-MAD, 10 runs (244 atoms): 523 to 1,383 s each on 16 vCPUs (Intel Xeon).", "r²SCAN relaxation of the stack in our DFT code, 10 runs (244 atoms): 176 to 555 s each on 16 vCPUs (AMD EPYC, Intel Xeon).", "melt, quench and vibrations of the glass with PET-MAD, on its energy's gradient, 6 runs (112 atoms): 3,404 to 3,529 s each on 4 vCPUs (AMD EPYC).", "r²SCAN relaxation of the glass in our DFT code, 6 runs (112 atoms): 133 to 341 s each on 16 vCPUs (AMD EPYC, Intel Xeon).", "levels of the glass in our DFT code, once with HSE06 and twice with dielectric-dependent PBE0, 6 runs (112 atoms): 190 to 817 s each on 16 vCPUs (AMD EPYC, Intel Xeon)."]}